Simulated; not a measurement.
{"formula": "Sr2CaTi3O9", "space_group": "Pm", "property": "electric field gradients and quadrupole couplings", "method": {"name": "r²SCAN", "program": "dft", "known_error": "In our tests on 74 crystals, 83 quadrupole couplings of various elements lay typically 10% from the measured ones, and within 25% four times in five, though small ones can be far off."}, "notes": ["The gradients are for atoms at rest. Vzz is the tensor's principal value of largest size. A coupling is the size of eQVzz/h, for the isotope's tabulated quadrupole moment Q (Stone, IAEA, INDC(NDS)-0833, 2021). A site's number counts its element's sites in the structure's order.", "The remaining notes are on the crystal's structure and ground state.", "The gap in r²SCAN is typically 20 to 30% too narrow, by our tests."], "caution": "Some of these results are doubtful; see the notes after them.", "values": {"sites": {"Sr1": {"Vzz_1e21_V_per_m2": -2.0, "asymmetry": 0.34, "isotope": "87Sr", "quadrupole_coupling_size_MHz": 14.7, "highest_NQR_line_MHz": 2.43}, "Sr2": {"Vzz_1e21_V_per_m2": -4.03, "asymmetry": 0.54, "isotope": "87Sr", "quadrupole_coupling_size_MHz": 29.7, "highest_NQR_line_MHz": 4.83}, "Sr3": {"Vzz_1e21_V_per_m2": -2.86, "asymmetry": 0.94, "isotope": "87Sr", "quadrupole_coupling_size_MHz": 21.1, "highest_NQR_line_MHz": 3.25}, "Sr4": {"Vzz_1e21_V_per_m2": -1.88, "asymmetry": 0.08, "isotope": "87Sr", "quadrupole_coupling_size_MHz": 13.9, "highest_NQR_line_MHz": 2.31}, "Sr5": {"Vzz_1e21_V_per_m2": -4.41, "asymmetry": 0.58, "isotope": "87Sr", "quadrupole_coupling_size_MHz": 32.5, "highest_NQR_line_MHz": 5.27}, "Ca1": {"Vzz_1e21_V_per_m2": -1.06, "asymmetry": 0.61, "isotope": "43Ca", "quadrupole_coupling_size_MHz": 1.05, "highest_NQR_line_MHz": 0.215}, "Ca2": {"Vzz_1e21_V_per_m2": -1.64, "asymmetry": 0.41, "isotope": "43Ca", "quadrupole_coupling_size_MHz": 1.62, "highest_NQR_line_MHz": 0.342}, "Ca3": {"Vzz_1e21_V_per_m2": -1.41, "asymmetry": 0.26, "isotope": "43Ca", "quadrupole_coupling_size_MHz": 1.39, "highest_NQR_line_MHz": 0.296}, "Ti1": {"Vzz_1e21_V_per_m2": -0.46, "asymmetry": 0.57, "Vzz_axis": "at 83° to its shortest bond (to O)", "isotope": "49Ti", "quadrupole_coupling_size_MHz": 2.75, "highest_NQR_line_MHz": 0.57}, "Ti2": {"Vzz_1e21_V_per_m2": -0.45, "asymmetry": 0.06, "Vzz_axis": "at 86° to its shortest bond (to O)", "isotope": "49Ti", "quadrupole_coupling_size_MHz": 2.69, "highest_NQR_line_MHz": 0.575}, "Ti3": {"Vzz_1e21_V_per_m2": 0.92, "asymmetry": 0.28, "Vzz_axis": "at 43° to its shortest bond (to O)", "isotope": "49Ti", "quadrupole_coupling_size_MHz": 5.49, "highest_NQR_line_MHz": 1.17}, "Ti4": {"Vzz_1e21_V_per_m2": 1.03, "asymmetry": 0.77, "Vzz_axis": "at 32° to its shortest bond (to O)", "isotope": "49Ti", "quadrupole_coupling_size_MHz": 6.13, "highest_NQR_line_MHz": 1.23}, "Ti5": {"Vzz_1e21_V_per_m2": 0.51, "asymmetry": 0.62, "Vzz_axis": "at 21° to its shortest bond (to O)", "isotope": "49Ti", "quadrupole_coupling_size_MHz": 3.03, "highest_NQR_line_MHz": 0.623}, "Ti6": {"Vzz_1e21_V_per_m2": -0.48, "asymmetry": 0.7, "Vzz_axis": "at 68° to its shortest bond (to O)", "isotope": "49Ti", "quadrupole_coupling_size_MHz": 2.86, "highest_NQR_line_MHz": 0.58}, "O1": {"Vzz_1e21_V_per_m2": 1.96, "asymmetry": 0.41, "isotope": "17O", "quadrupole_coupling_size_MHz": 1.21, "highest_NQR_line_MHz": 0.352}, "O2": {"Vzz_1e21_V_per_m2": 1.94, "asymmetry": 0.38, "isotope": "17O", "quadrupole_coupling_size_MHz": 1.2, "highest_NQR_line_MHz": 0.351}, "O3": {"Vzz_1e21_V_per_m2": 1.91, "asymmetry": 0.39, "isotope": "17O", "quadrupole_coupling_size_MHz": 1.18, "highest_NQR_line_MHz": 0.345}, "O4": {"Vzz_1e21_V_per_m2": 1.72, "asymmetry": 0.57, "isotope": "17O", "quadrupole_coupling_size_MHz": 1.06, "highest_NQR_line_MHz": 0.302}, "O5": {"Vzz_1e21_V_per_m2": 2.0, "asymmetry": 0.46, "isotope": "17O", "quadrupole_coupling_size_MHz": 1.24, "highest_NQR_line_MHz": 0.358}, "O6": {"Vzz_1e21_V_per_m2": 1.29, "asymmetry": 0.38, "isotope": "17O", "quadrupole_coupling_size_MHz": 0.8, "highest_NQR_line_MHz": 0.234}, "O7": {"Vzz_1e21_V_per_m2": 1.61, "asymmetry": 0.38, "isotope": "17O", "quadrupole_coupling_size_MHz": 0.999, "highest_NQR_line_MHz": 0.292}, "O8": {"Vzz_1e21_V_per_m2": 1.64, "asymmetry": 0.27, "isotope": "17O", "quadrupole_coupling_size_MHz": 1.02, "highest_NQR_line_MHz": 0.301}, "O9": {"Vzz_1e21_V_per_m2": 1.29, "asymmetry": 0.52, "isotope": "17O", "quadrupole_coupling_size_MHz": 0.798, "highest_NQR_line_MHz": 0.228}, "O10": {"Vzz_1e21_V_per_m2": 1.27, "asymmetry": 0.37, "isotope": "17O", "quadrupole_coupling_size_MHz": 0.789, "highest_NQR_line_MHz": 0.23}, "O11": {"Vzz_1e21_V_per_m2": 1.23, "asymmetry": 0.43, "isotope": "17O", "quadrupole_coupling_size_MHz": 0.763, "highest_NQR_line_MHz": 0.221}, "O12": {"Vzz_1e21_V_per_m2": 2.02, "asymmetry": 0.38, "isotope": "17O", "quadrupole_coupling_size_MHz": 1.25, "highest_NQR_line_MHz": 0.365}, "O13": {"Vzz_1e21_V_per_m2": 2.0, "asymmetry": 0.45, "isotope": "17O", "quadrupole_coupling_size_MHz": 1.24, "highest_NQR_line_MHz": 0.357}, "O14": {"Vzz_1e21_V_per_m2": -1.8, "asymmetry": 0.92, "isotope": "17O", "quadrupole_coupling_size_MHz": 1.12, "highest_NQR_line_MHz": 0.299}, "O15": {"Vzz_1e21_V_per_m2": 1.54, "asymmetry": 0.66, "isotope": "17O", "quadrupole_coupling_size_MHz": 0.956, "highest_NQR_line_MHz": 0.268}, "O16": {"Vzz_1e21_V_per_m2": 1.57, "asymmetry": 0.57, "isotope": "17O", "quadrupole_coupling_size_MHz": 0.97, "highest_NQR_line_MHz": 0.276}, "O17": {"Vzz_1e21_V_per_m2": 1.77, "asymmetry": 0.44, "isotope": "17O", "quadrupole_coupling_size_MHz": 1.1, "highest_NQR_line_MHz": 0.318}, "O18": {"Vzz_1e21_V_per_m2": 1.82, "asymmetry": 0.46, "isotope": "17O", "quadrupole_coupling_size_MHz": 1.13, "highest_NQR_line_MHz": 0.325}, "O19": {"Vzz_1e21_V_per_m2": -1.87, "asymmetry": 1.0, "isotope": "17O", "quadrupole_coupling_size_MHz": 1.16, "highest_NQR_line_MHz": 0.306}, "O20": {"Vzz_1e21_V_per_m2": 1.57, "asymmetry": 0.13, "isotope": "17O", "quadrupole_coupling_size_MHz": 0.974, "highest_NQR_line_MHz": 0.291}}}, "structure": {"cell": {"a": 5.505, "b": 23.207, "c": 5.51, "beta": 90.13}, "sites": [["Sr", "1a", 0, 0, 0], ["Sr", "1a", 0.5006, 0, 0.5041], ["Sr", "2c", 0.0015, 0.334, 1.0004], ["Sr", "2c", 0.0055, 0.1672, 0.0162], ["Sr", "2c", 0.5019, 0.3328, 0.5019], ["Ca", "1b", 0.0068, 0.5, 0.0478], ["Ca", "1b", 0.4974, 0.5, 0.5475], ["Ca", "2c", 0.4984, 0.1668, 0.5335], ["Ti", "2c", 0.5025, 0.0846, 0.0165], ["Ti", "2c", 0.5023, 0.2499, 0.0145], ["Ti", "2c", 0.5066, 0.419, 0.024], ["Ti", "2c", 0.9967, 0.4186, 0.5229], ["Ti", "2c", 0.9981, 0.0841, 0.5131], ["Ti", "2c", 0.9992, 0.2502, 0.513], ["O", "1a", 0.0429, 0, 0.4892], ["O", "1a", 0.4657, 0, 0.0147], ["O", "1b", 0.5698, 0.5, 0.9794], ["O", "1b", 0.9382, 0.5, 0.4888], ["O", "2c", 0.0464, 0.3345, 0.4963], ["O", "2c", 0.2239, 0.4282, 0.7799], ["O", "2c", 0.2438, 0.0896, 0.7629], ["O", "2c", 0.2492, 0.2438, 0.7582], ["O", "2c", 0.2752, 0.2397, 0.2669], ["O", "2c", 0.2796, 0.0949, 0.2713], ["O", "2c", 0.286, 0.4298, 0.2798], ["O", "2c", 0.4621, 0.3343, 0.0109], ["O", "2c", 0.547, 0.1671, 0.9762], ["O", "2c", 0.7279, 0.4092, 0.7234], ["O", "2c", 0.7436, 0.0755, 0.7356], ["O", "2c", 0.7487, 0.2586, 0.7407], ["O", "2c", 0.7706, 0.256, 0.2371], ["O", "2c", 0.7747, 0.0789, 0.2321], ["O", "2c", 0.7823, 0.4113, 0.2224], ["O", "2c", 0.95, 0.1671, 0.5083]], "relaxed_in": "r²SCAN", "starting_structure": "a calculated one from the Alexandria database"}, "ground_state": {"method": "r²SCAN", "program": "dft", "energy_above_hull_meV_per_atom": 11, "magnetic_order": "none"}, "notes_on_the_results": {"notes": ["Where the asymmetry is near 1, Vzz's sign and axis say little."]}, "run_times": {"this_property": ["r²SCAN single point with electric field gradients (60 atoms, 50 k-points): 66 s on 16 vCPUs (AMD EPYC)."]}}